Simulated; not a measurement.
{"fragment": "CH3CCHC(CH3)O", "formula": "C5H7O", "face": "RuAl(100)", "about": "Part of a network of reactions for the thermal atomic layer deposition of RuAl on itself. The slab was cut from the crystal at rev-vdW-DF2's lattice (a = 2.993 Å), and is 8.8 Å thick, with its lowest 57% of atoms held and Al outermost. In rev-vdW-DF2 it had the lowest surface energy of 8 endings of 5 low-index faces that aren't polar, each in its smallest cell, at chemical potentials midway between those of the film's equilibria with its two neighbouring solids. In rev-vdW-DF2's tests of this slab with Cl, CO and an adatom, a finer k-mesh than the energies' moved an energy of adsorption by up to 0.02 eV (0.9%), a wider cell (where the site was the same) by 0.02 eV (0.9%), and more held layers by 0.02 eV (1.2%), where the percentages are of those energies' mean size.", "method": "Plane-wave PAW DFT. rev-vdW-DF2 made the structures and vibrations, from starts that learned potentials proposed, and r²SCAN+rVV10, optB88-vdW and RPBE are single points on those structures. optB88-vdW is close kin to rev-vdW-DF2, so their agreement shows little, and RPBE has no dispersion, so it binds large fragments too weakly. A star marks what is adsorbed. Each fragment is alone in its cell on a clean face, where a film that grows is crowded and rough. Energies are electronic, with no zero-point energy unless they say so. The slab is Al48Ru36, with its lowest 48 atoms held, in a cell of 1.07 nm² by 27.5 Å, with a dipole correction. Its k-mesh is 2×2 shifted for structures and 3×3 for energies, which are extrapolated from a Gaussian smearing of 0.2 eV. Each energy had a search for lower electronic states. rev-vdW-DF2's also tested for a magnet, and the other methods have spin only where it found one. Free molecules and solids were relaxed in rev-vdW-DF2 too, in cells and meshes of their own, and each method has one cutoff for them and the slab. Atoms count as bonded within 1.22 times the sum of their covalent radii plus 0.1 Å, and hollows of different stacking aren't told apart. Wavenumbers are with the slab held still, so by the reduced mass the stretch of a bond to one of its atoms is too low, by up to about half where that atom is much the lighter.", "search": "The learned potential PET-MAD relaxed 112 starts, which were made by docking it at random sites. It then tried 96 changes to the lowest. Another learned potential relaxed 144 more starts. DFT relaxed 5 of the proposed structures.", "known_errors": ["Against 9 binding energies of H, O and small molecules on Ru, Rh and Ir, derived from measurements, the mean absolute error was 0.33 eV (29% of the mean size) in rev-vdW-DF2, 0.49 (43%) in r²SCAN+rVV10, 0.33 (29%) in optB88-vdW and 0.29 (25%) in RPBE. In rev-vdW-DF2, all of them were too strong. RPBE's error is mostly that of NH₃ and two alkanes, which it binds too weakly or not at all. In rev-vdW-DF2, 7 differences between them of over 0.2 eV (0.61 on average) were 25% off, and 100% had the right sign. So rev-vdW-DF2 missed our pass mark (0.2 eV and 25%, with differences under 50% off and 85% right in sign). Trends between faces are barely tested. No measured case had a halogen, a precursor or a large ligand, or was on Mo or a compound.", "A random 75 early fragments were searched again, about three times as hard and from another seed. In rev-vdW-DF2 that found a state over 0.1 eV lower (3% of a mean formation energy) in 6 of them, by at most 0.8 eV. The larger ones among them had had about 50 to 65 starts on PET-MAD, where later ones have 112."], "first_starts_that_became_something_else_on_PET-MAD": {"cyclo[C(CH3)(O)C(CH3)CH]*": 1}, "formation_energy_eV": {"reaction": "5 CH4(g) + H2O(g) → CH3CCHC(CH3)O* + 7.5 H2(g)", "rev-vdW-DF2": 3.81, "r²SCAN+rVV10": 4.68, "optB88-vdW": 3.57, "RPBE": 5.44, "range": "1.87 eV, 43% of their mean size (1.11 eV without RPBE)", "signs": "agree"}, "in_rev-vdW-DF2": {"bonded": "C to 2 Al; O to 1 Al", "bonds_to_the_slab_Å": {"C5–Al(s)": [2.07, 2.09], "O13–Al(s)": [1.79]}, "own_bonds_Å": {"C1–C5": 1.53, "C5–C6": 1.48, "C6–C8": 1.38, "C8–C9": 1.5, "C8–O13": 1.34}, "bader_charge_e": -2.16, "bader_charges_e": {"C1": 0.02, "C5": -1.1, "C6": -0.14, "C8": 0.5, "C9": 0.02, "O13": -1.36}, "work_function_eV": {"clean": 3.36, "with_it": 3.78}, "largest_move_of_a_slab_atom_Å": 0.35, "poses_and_their_eV_above_it_on_the_structures_mesh": [["C to 2 Al; O to 1 Al", 0.0], ["C to 1 Al; O to 1 Al", 0.01], ["C to 1 Al (×3); O to 1 Al", 0.02], ["C to 2 Al; O to 2 Al", 0.35]], "structure_Å": "C1 0.00 0.00 2.79; H2 -0.75 0.67 2.34; H3 0.49 0.57 3.60; H4 -0.56 -0.82 3.28; C5 1.01 -0.51 1.76; C6 1.82 -1.60 2.34; H7 1.27 -2.34 2.94; C8 3.20 -1.74 2.44; C9 3.84 -2.80 3.29; H10 4.61 -3.34 2.72; H11 4.35 -2.32 4.13; H12 3.11 -3.52 3.68; O13 4.06 -0.84 1.93; Al(s) 0.12 -1.42 0.11; Al(s) 1.67 0.78 0.28; Al(s) 4.22 -0.67 0.16"}, "run_times": ["a search for a fragment's poses with the learned potential PET-MAD (97 atoms): 643 s on 16 vCPUs (AMD EPYC).", "relaxations with a learned potential, and not DFT (97 atoms): 11 s on one shared H100.", "rev-vdW-DF2 relaxation of a slab, 6 runs (84 to 97 atoms): 28 to 252 s each on 16 vCPUs (AMD EPYC).", "rev-vdW-DF2 single point on a slab, with a search for lower electronic states, 4 runs (84 to 97 atoms): 16 to 396 s each on 16 vCPUs (AMD EPYC).", "r²SCAN+rVV10 single point on a slab, with a search for lower electronic states, 2 runs (84 to 97 atoms): 105 to 177 s each on 16 vCPUs (AMD EPYC).", "optB88-vdW single point on a slab, with a search for lower electronic states, 2 runs (84 to 97 atoms): 30 to 88 s each on 16 vCPUs (AMD EPYC).", "RPBE single point on a slab, with a search for lower electronic states, 2 runs (84 to 97 atoms): 25 to 58 s each on 16 vCPUs (AMD EPYC).", "rev-vdW-DF2 force constants of an adsorbate by finite differences in the DFT code, 3 runs (97 atoms): 354 to 549 s each on 16 vCPUs (AMD EPYC)."]}